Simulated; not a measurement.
{"material": "amorphous Zr₀.₆Si₀.₄O₁.₄₅N₀.₃₆ on 4H-SiC", "family": "amorphous insulators on GaN and silicon carbide", "design": {"channel": "4H-SiC", "host": "Zr", "guest": "Si", "share": 0.4, "nitrogen": 0.2}, "what": "one cell of amorphous Zr₀.₆Si₀.₄O₁.₄₅N₀.₃₆", "formula": "Zr23N14O55Si15", "method": "Quenched from the melt with the learned potential PET-MAD, which also gave the vibrations, and relaxed with its cell in r²SCAN (our DFT code). The gap with vibrations is from one snapshot, so its difference from the gap at rest is noisy. A gap is at Γ. It passes over one filled level for every 20 anions, and up to as many empty ones that are spread over fewer than ten atoms. The optical permittivity is from r²SCAN in VASP.", "check_against_measurements": {"summary": "Barriers for holes were compared with 18 photoemission values from three groups, mostly of simple oxides on GaN. A change of insulator within one group's values was 0.63 eV off, against 1.03 eV for predicting no change, but among the metal oxides alone it was hardly better than predicting no change. Barriers for electrons failed the same check (1.6 eV off, no better than no change), and oxynitrides, the interface's own dipole and the other properties are unchecked.", "properties": {"barrier for holes": {"bar": "missed, with an error in a change of 0.63 eV, where 0.5 was allowed and predicting no change gives 1.03", "least_change_taken_as_resolved": "0.65 eV"}}, "failed": {"barrier for electrons": "an error in a change of 1.63 eV, against a bar of 0.50 and 1.60 for predicting no change"}}, "known_limit": "Against 12 measured cases on GaN and SiC, ten of this method's conduction edges were within about 0.8 eV, as often high as low. MgO's was about 3 eV too low, and that of an oxide of Al and Ti 1.5 eV too high. So a change in the barrier for electrons between insulators was no better than predicting none.", "caveats": ["By our own rule, a cell is partly crystallised if its cations' strongest Bragg peak is over half a perfect crystal's. Glassy ones have 0.15 to 0.4 of it, and some lie between.", "The hybrid's gaps of these glasses can miss those of real films by about 2 eV either way. Silica's is 9.9 eV against a measured 8.9 (Afanas'ev and Stesmans, 2000), and MgO's barriers on GaN are 2.3 eV for holes and 0.1 for electrons, against a measured 1.2 and 2.8 (Supardan and colleagues, 2019)."], "quench_ps": 14.1, "partly_crystallised": false, "density_g_cm3": 4.028, "optical_permittivity_zz": 3.856, "gap_ev": {"r2scan": 3.8, "hse06": 4.725, "dielectric_dependent_pbe0": 5.567, "dielectric_dependent_pbe0_with_vibrations": 5.571}, "cations": {"Si": {"anions_around": 4.0, "median_bond_angstrom": 1.658}, "Zr": {"anions_around": 5.957, "median_bond_angstrom": 2.13}}, "largest_force_left_ev_angstrom": 0.04, "structure_from_learned_potential": {"lattice_angstrom": [[11.378, 0.0, 0.0], [0.0, 11.378, 0.0], [0.0, 0.0, 11.378]], "sites_fractional": [["Si", 0.4224, 0.7548, 0.0366], ["O", 0.1113, 0.7956, 0.8877], ["O", 0.6475, 0.0451, 0.9893], ["Si", 0.2669, 0.1779, 0.5493], ["O", 0.5331, 0.8305, 0.7227], ["O", 0.3738, 0.7822, 0.9073], ["O", 0.9447, 0.3013, 0.4], ["Zr", 0.464, 0.5385, 0.1545], ["O", 0.6438, 0.7132, 0.4267], ["O", 0.5332, 0.5205, 0.4537], ["O", 0.5336, 0.2372, 0.9928], ["O", 0.2919, 0.8058, 0.657], ["O", 0.3186, 0.6751, 0.101], ["N", 0.9627, 0.0085, 0.7707], ["Zr", 0.1483, 0.9305, 0.4125], ["Si", 0.5117, 0.6554, 0.4093], ["Zr", 0.4402, 0.4951, 0.7972], ["O", 0.4361, 0.7142, 0.5154], ["Si", 0.045, 0.697, 0.8142], ["Zr", 0.6247, 0.9512, 0.145], ["O", 0.6044, 0.9869, 0.5428], ["Si", 0.0907, 0.6039, 0.5533], ["Zr", 0.9348, 0.0257, 0.1829], ["Zr", 0.3818, 0.8966, 0.7822], ["O", 0.2321, 0.9935, 0.824], ["O", 0.0878, 0.4611, 0.5612], ["O", 0.63, 0.2073, 0.5002], ["Zr", 0.8183, 0.5813, 0.8321], ["N", 0.1813, 0.2056, 0.6698], ["O", 0.4421, 0.4446, 0.9708], ["O", 0.7837, 0.6012, 0.024], ["N", 0.7509, 0.4447, 0.4696], ["Zr", 0.6273, 0.3648, 0.3654], ["Si", 0.6765, 0.6986, 0.0042], ["O", 0.1055, 0.1579, 0.8987], ["Zr", 0.6852, 0.5796, 0.5669], ["O", 0.2926, 0.8576, 0.3104], ["N", 0.5362, 0.6557, 0.0302], ["N", 0.908, 0.9587, 0.0155], ["Zr", 0.2324, 0.6702, 0.2604], ["Si", 0.6694, 0.8121, 0.7437], ["O", 0.9025, 0.4231, 0.2047], ["Si", 0.885, 0.2987, 0.2699], ["Zr", 0.7072, 0.8909, 0.4253], ["Zr", 0.0131, 0.1822, 0.75], ["Zr", 0.8134, 0.0333, 0.891], ["O", 0.7665, 0.9738, 0.2644], ["Si", 0.7835, 0.2807, 0.8059], ["N", 0.8501, 0.2564, 0.6662], ["O", 0.1065, 0.5976, 0.1698], ["Zr", 0.9128, 0.8826, 0.6368], ["Zr", 0.2124, 0.3949, 0.6804], ["Si", 0.9522, 0.7205, 0.3608], ["O", 0.3769, 0.3401, 0.7499], ["Zr", 0.2976, 0.1603, 0.8292], ["O", 0.9455, 0.2017, 0.1781], ["O", 0.4671, 0.2481, 0.3557], ["O", 0.0849, 0.7696, 0.3309], ["O", 0.8776, 0.207, 0.8906], ["O", 0.0652, 0.3908, 0.0177], ["N", 0.4506, 0.6954, 0.2826], ["O", 0.8929, 0.6708, 0.2446], ["N", 0.455, 0.8766, 0.1185], ["O", 0.1014, 0.649, 0.688], ["N", 0.4526, 0.0654, 0.8377], ["O", 0.7368, 0.7653, 0.6232], ["N", 0.2938, 0.2422, 0.9909], ["O", 0.8392, 0.536, 0.6595], ["O", 0.7007, 0.8114, 0.0889], ["Zr", 0.3121, 0.3376, 0.3195], ["N", 0.0002, 0.5787, 0.9], ["O", 0.2129, 0.6532, 0.4923], ["Zr", 0.7118, 0.1135, 0.6228], ["O", 0.1064, 0.0433, 0.0942], ["O", 0.2352, 0.0873, 0.4439], ["O", 0.7666, 0.411, 0.8538], ["O", 0.4127, 0.3543, 0.163], ["O", 0.9203, 0.7471, 0.7644], ["O", 0.3324, 0.5628, 0.664], ["O", 0.1893, 0.2622, 0.2344], ["O", 0.2209, 0.483, 0.8464], ["O", 0.052, 0.3705, 0.7796], ["O", 0.5854, 0.5314, 0.7095], ["O", 0.2779, 0.3151, 0.5011], ["O", 0.3937, 0.1226, 0.5897], ["Si", 0.3202, 0.6869, 0.5896], ["Zr", 0.4969, 0.0951, 0.4471], ["O", 0.7463, 0.2678, 0.2798], ["N", 0.6705, 0.1802, 0.7992], ["O", 0.8704, 0.8122, 0.4313], ["N", 0.5332, 0.9454, 0.3251], ["Si", 0.5667, 0.1326, 0.8995], ["O", 0.6014, 0.4784, 0.2329], ["Zr", 0.1302, 0.2253, 0.0742], ["Si", 0.4169, 0.3123, 0.0269], ["Zr", 0.8979, 0.3932, 0.5453], ["Si", 0.4319, 0.8479, 0.265], ["N", 0.7, 0.7225, 0.8577], ["O", 0.9797, 0.6235, 0.4673], ["O", 0.7346, 0.9429, 0.7529], ["O", 0.8238, 0.0045, 0.5366], ["Si", 0.0879, 0.4559, 0.8935], ["O", 0.0676, 0.8869, 0.5597], ["O", 0.3103, 0.5105, 0.2916], ["Zr", 0.0782, 0.9671, 0.9275], ["Zr", 0.9468, 0.559, 0.1158], ["O", 0.0236, 0.9984, 0.3266]]}, "structure_after_r2scan": {"lattice_angstrom": [[11.612, -0.161, 0.33], [-0.161, 11.244, -0.079], [0.33, -0.079, 11.365]], "sites_fractional": [["Si", 0.4301, 0.753, 0.0423], ["O", 0.1094, 0.8004, 0.8843], ["O", 0.6382, 0.0417, 0.9866], ["Si", 0.2647, 0.1759, 0.5446], ["O", 0.5361, 0.8254, 0.7347], ["O", 0.3775, 0.7811, 0.9184], ["O", 0.9371, 0.3093, 0.392], ["Zr", 0.4677, 0.5347, 0.1585], ["O", 0.6469, 0.7141, 0.4296], ["O", 0.5345, 0.5201, 0.4586], ["O", 0.5294, 0.2367, 0.988], ["O", 0.2934, 0.8002, 0.6667], ["O", 0.3272, 0.6699, 0.1105], ["N", 0.9606, 0.0106, 0.7706], ["Zr", 0.1481, 0.9332, 0.4041], ["Si", 0.5169, 0.655, 0.4121], ["Zr", 0.4236, 0.4977, 0.7982], ["O", 0.4382, 0.7191, 0.5163], ["Si", 0.0453, 0.7004, 0.8111], ["Zr", 0.6273, 0.9546, 0.1496], ["O", 0.6085, 0.9877, 0.5458], ["Si", 0.0931, 0.6018, 0.5494], ["Zr", 0.9344, 0.0254, 0.1845], ["Zr", 0.3829, 0.8927, 0.789], ["O", 0.2346, 0.993, 0.8243], ["O", 0.0895, 0.4578, 0.556], ["O", 0.6286, 0.2098, 0.5055], ["Zr", 0.8229, 0.5841, 0.8341], ["N", 0.1783, 0.2038, 0.6659], ["O", 0.4368, 0.4445, 0.9683], ["O", 0.7869, 0.6068, 0.0258], ["N", 0.7466, 0.445, 0.4719], ["Zr", 0.6232, 0.3651, 0.3691], ["Si", 0.6799, 0.6986, 0.0081], ["O", 0.102, 0.163, 0.894], ["Zr", 0.68, 0.5803, 0.5722], ["O", 0.2978, 0.8508, 0.3164], ["N", 0.5403, 0.6544, 0.0336], ["N", 0.9009, 0.9664, 0.0157], ["Zr", 0.2317, 0.66, 0.2649], ["Si", 0.67, 0.8105, 0.7501], ["O", 0.894, 0.4263, 0.1972], ["Si", 0.8782, 0.3021, 0.2657], ["Zr", 0.7134, 0.8901, 0.4284], ["Zr", 0.0116, 0.1874, 0.7484], ["Zr", 0.8112, 0.0358, 0.8937], ["O", 0.7681, 0.9736, 0.2699], ["Si", 0.7839, 0.2827, 0.8059], ["N", 0.8533, 0.261, 0.6648], ["O", 0.1068, 0.5928, 0.1747], ["Zr", 0.9104, 0.8838, 0.6348], ["Zr", 0.2119, 0.3964, 0.671], ["Si", 0.9565, 0.7185, 0.3646], ["O", 0.3686, 0.3397, 0.7443], ["Zr", 0.2994, 0.1615, 0.8196], ["O", 0.9441, 0.2035, 0.1772], ["O", 0.4694, 0.2419, 0.358], ["O", 0.0886, 0.7668, 0.3324], ["O", 0.8741, 0.2125, 0.8893], ["O", 0.0682, 0.3955, 0.0167], ["N", 0.459, 0.69, 0.2874], ["O", 0.8978, 0.6738, 0.248], ["N", 0.4633, 0.8754, 0.1262], ["O", 0.1015, 0.6472, 0.6844], ["N", 0.4517, 0.0674, 0.8315], ["O", 0.738, 0.7651, 0.6261], ["N", 0.2925, 0.2401, 0.9844], ["O", 0.8314, 0.5394, 0.6589], ["O", 0.7017, 0.8141, 0.0929], ["Zr", 0.3125, 0.3249, 0.3152], ["N", 0.0019, 0.5816, 0.9004], ["O", 0.2161, 0.6563, 0.4885], ["Zr", 0.7131, 0.1172, 0.6215], ["O", 0.101, 0.0444, 0.0875], ["O", 0.2316, 0.0952, 0.4324], ["O", 0.7656, 0.4138, 0.8565], ["O", 0.4138, 0.3455, 0.1605], ["O", 0.9252, 0.7479, 0.7632], ["O", 0.3284, 0.5574, 0.6516], ["O", 0.188, 0.2599, 0.2296], ["O", 0.2232, 0.4922, 0.843], ["O", 0.0573, 0.3749, 0.7792], ["O", 0.5707, 0.5323, 0.7104], ["O", 0.2833, 0.316, 0.5009], ["O", 0.3819, 0.1139, 0.5854], ["Si", 0.3193, 0.6858, 0.5871], ["Zr", 0.5028, 0.0925, 0.4513], ["O", 0.7423, 0.2662, 0.28], ["N", 0.6735, 0.1791, 0.7995], ["O", 0.8743, 0.8092, 0.4384], ["N", 0.5368, 0.9424, 0.3312], ["Si", 0.5645, 0.1287, 0.8972], ["O", 0.5969, 0.4733, 0.2348], ["Zr", 0.1287, 0.229, 0.071], ["Si", 0.414, 0.3097, 0.0221], ["Zr", 0.8929, 0.4002, 0.5407], ["Si", 0.4371, 0.8424, 0.2729], ["N", 0.7046, 0.7218, 0.8605], ["O", 0.9843, 0.6186, 0.4677], ["O", 0.7362, 0.9431, 0.7559], ["O", 0.8263, 0.006, 0.5377], ["Si", 0.0912, 0.4616, 0.8923], ["O", 0.0667, 0.8918, 0.5559], ["O", 0.3074, 0.5005, 0.2931], ["Zr", 0.0724, 0.9732, 0.9207], ["Zr", 0.9506, 0.5637, 0.1138], ["O", 0.0264, 0.9923, 0.3189]]}, "run_times": ["r²SCAN and HSE06 on the channel's crystal in our DFT code (8 atoms): 8 s on 16 vCPUs (Intel Xeon).", "melt, quench and vibrations of the glass with PET-MAD, 6 runs (107 atoms): 1,816 to 1,917 s each on 4 vCPUs (AMD EPYC).", "r²SCAN relaxation of the glass in our DFT code, 6 runs (107 atoms): 194 to 818 s each on 16 vCPUs (Intel Xeon).", "levels of the glass in our DFT code, once with HSE06 and twice with dielectric-dependent PBE0, 6 runs (107 atoms): 293 to 1,226 s each on 16 vCPUs (Intel Xeon).", "melt and quench of the insulator on the channel with PET-MAD, 10 runs (278 atoms): 1,260 to 1,897 s each on 16 vCPUs (AMD EPYC).", "r²SCAN relaxation of the stack in our DFT code, 10 runs (374 atoms): 201 to 649 s each on 16 vCPUs (Intel Xeon)."]}